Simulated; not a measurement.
{"formula": "Te2O3F2", "space_group": "P-1", "property": "surface energy and band edges", "of": {"face": "(0 1 -1)", "termination": "O, with TeF at 0.51 Å beneath it as cut"}, "method": {"name": "r²SCAN+rVV10 on a slab, with HSE06 for the band edges that are marked so", "program": "dft", "known_error": "In our tests on ten faces, ionisation energies were on average 0.4 eV off in HSE06 and 0.8 in r²SCAN, and up to 1.1 and 1.7 too low (MgO), and seven faces' affinities 0.3 and 0.4 eV off on average, and up to 0.9 and 1.2; the surface energy is untested."}, "notes": ["Layers, chains or molecules can stay where the learned potential left them, with forces under the limit, so the outer atoms' moves are unsure.", "The cut breaks 4.9 Te–O (2.16 Å) bonds per nm², for the two new faces together.", "The slab is bare and stoichiometric. A learned potential (PET-OMat) chose its cut and starting positions, from which r²SCAN+rVV10 relaxed it, with its middle held. A reconstruction may have been missed.", "The values leave out spin–orbit coupling.", "The remaining notes are on the crystal's structure and ground state.", "The gap in r²SCAN+rVV10 is typically 20 to 30% too narrow, by our tests."], "values": {"surface_energy_J_per_m2": 0.41, "ionisation_energy_eV": 7.03, "electron_affinity_eV": 3.22, "ionisation_energy_hse06_eV": 7.57, "electron_affinity_hse06_eV": 2.91, "gap_at_face_eV": 3.81, "tensile_surface_stress_averaged_over_directions_N_per_m": 0.5, "outer_atoms_move_out_from_slab_middle_A": {"O": 0.01}}, "structure": {"cell": {"a": 5.073, "b": 6.225, "c": 6.821, "alpha": 98.32, "beta": 110.6, "gamma": 92.58}, "sites": [["Te", "2i", 0.1189, 0.4026, 0.2151], ["Te", "2i", 0.364, 0.0279, 0.7552], ["O", "2i", 0.0104, 0.8726, 0.7044], ["O", "2i", 0.14, 0.6838, 0.0665], ["O", "2i", 0.3874, 0.1504, 0.0699], ["F", "2i", 0.1762, 0.4606, 0.708], ["F", "2i", 0.3897, 0.8019, 0.5224]], "relaxed_in": "r²SCAN+rVV10", "starting_structure": "a calculated one from the Materials Project", "slab": {"atoms": 70, "thickness_A": 24.1, "surface_cell": {"a": 5.07, "b": 8.54, "gamma": 71.7}}}, "ground_state": {"method": "r²SCAN+rVV10", "program": "dft", "energy_above_hull_meV_per_atom": 0, "magnetic_order": "none"}, "run_times": {"this_property": ["The learned potential PET-OMat, first guess at the structure, which DFT may not use (14 atoms): 12 s on 4 vCPUs (AMD EPYC).", "The learned potential PET-OMat, screening and relaxations of candidate slabs, 3 runs (at most 128 atoms): from 84 s (1 face) to 4.1 min (13 faces) on 16 vCPUs, summing to 7.1 min.", "r²SCAN+rVV10 relaxation in a fixed cell, 6 runs (cell with vacuum): from 24 s (28 atoms, 12 k-points, 9 steps) to 53 s (70 atoms, 8 k-points, 7 steps) on 16 vCPUs, summing to 3.7 min.", "r²SCAN+rVV10 single point, 5 runs: from 6 s (14 atoms, 60 k-points) to 22 s (28 atoms, 16 k-points, cell with vacuum) on 4 vCPUs, summing to 56 s.", "r²SCAN+rVV10 single point, 7 runs (cell with vacuum): from 11 s (42 atoms, 4 k-points) to 32 s (42 atoms, 16 k-points) on 16 vCPUs, summing to 2.5 min.", "r²SCAN+rVV10 single point with band energies, 3 runs (cell with vacuum): from 57 s (42 atoms, 16 k-points, bands at 29 k-points) to 84 s (70 atoms, 9 k-points, bands at 20 k-points) on 16 vCPUs, summing to 3.6 min.", "r²SCAN+rVV10 single point with band energies, 2 runs (14 atoms, 36 k-points, bands at 1 k-point): 4 to 6 s each on 4 vCPUs (AMD EPYC).", "HSE06 single point with band energies (14 atoms, 36 k-points, bands at 6 k-points): 21 s on 16 vCPUs (Intel Xeon).", "HSE06 single point, 3 runs (cell with vacuum): from 43 s (28 atoms, 6 k-points) to 74 s (42 atoms, 6 k-points) on 16 vCPUs (Intel Xeon), summing to 2.8 min.", "Together these used 5.4 vCPU-hours.", "These runs were for 3 cuts of its faces together."]}}